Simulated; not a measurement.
{"formula": "Mn4CrS8", "space_group": "R-3m", "property": "band gap", "method": {"name": "HSE06, without phonons or spin–orbit coupling", "program": "dft", "known_error": "In our tests HSE06 and r²SCAN disagreed on which magnets are half-metals, as on Co₂MnSi and Co₂FeSi, and we have no test of one spin's gap against measurement."}, "notes": ["HSE06 exaggerates a metal's splitting of the spins, and can make a half-metal of one that really has no such gap, or no moments.", "The calculation keeps the crystal's symmetry, so it could miss a gap that needs orbitals or charges to order, or atoms to pair.", "The remaining notes are on the crystal's structure and ground state.", "Without a U, r²SCAN can turn an insulating sulfide or selenide with moments into a metal, as r²SCAN did GaV₄S₈ in our tests, though most such metals had no gap in HSE06 either.", "r²SCAN can give a metal moments that are too large, or that the real one lacks, and can choose the wrong order."], "caution": "The crystal's structure or ground state is in some doubt; see the notes after the results.", "values": {"band_gap_eV": 0.0, "gap_of_one_spin_eV": 1.89}, "structure": {"cell": {"a": 6.934, "c": 17.213}, "sites": [["Mn", "3a", 0, 0, 0], ["Mn", "9e", 0.5, 0, 0], ["Cr", "3b", 0, 0, 0.5], ["S", "6c", 0, 0, 0.2587], ["S", "18h", 0.1595, 0.8405, 0.5865]], "relaxed_in": "r²SCAN", "starting_structure": "a calculated one from the Alexandria database"}, "ground_state": {"method": "r²SCAN", "program": "dft", "energy_above_hull_meV_per_atom": 48, "band_gap_eV": 0.0, "magnetic_order": "ferromagnetic"}, "notes_on_the_results": {"notes": ["It is a half-metal in HSE06: the minority spin has a gap of 1.89 eV, with the Fermi level about 1.1 eV above the gap's lower edge.", "In r²SCAN it isn't a half-metal.", "The remaining notes are on the crystal's structure and ground state.", "The Mn ions lie on a symmetry axis and, by a rough count from the net moment, may have their d level partly filled, and no run started from a Jahn–Teller distortion that alternates from ion to ion. So r²SCAN could have missed a gap that needs such a distortion, or an order of the orbitals or charges."]}, "run_times": {"this_property": ["HSE06 single point with band energies, 2 runs (13 atoms, 4×4×4 k-mesh, bands at 2 k-points, spin-polarised): 54 to 63 s each on 16 vCPUs (AMD EPYC).", "PBEsol+U single point, 6 runs (13 atoms, 16 k-points, spin-polarised): 8 to 16 s each on 4 vCPUs (AMD EPYC), summing to 65 s.", "PBEsol+U search for the lowest filling of the orbitals (13 atoms, 16 k-points, spin-polarised, light settings): 2.6 min on 4 vCPUs (AMD EPYC).", "Together these used 46 vCPU-minutes."]}}